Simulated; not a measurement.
{"formula": "Rb2Ni3RhF12", "space_group": "R-3m", "property": "plasma frequency and Fermi velocity", "method": {"name": "r²SCAN+U (U = 2.4 eV on Ni)", "program": "The DFT code and BoltzTraP2 26.3.1", "known_error": "In our tests on 28 metals, its plasma frequencies missed the measured ones by 13% in the median and were mostly too high, most of all in the magnets Fe and FeSn, at 1.7 and 2.6 times the measured."}, "notes": ["BoltzTraP2 interpolated the bands from 231 irreducible k-points. The sums over the Fermi surface are at 300 K, without spin–orbit coupling. The plasma frequency is Drude's, unscreened. All electrons are taken to have one mean free path λ, which isn't calculated. Correlations that make electrons heavier are left out.", "These figures depend on the U, and this method can leave a real Mott insulator metallic.", "These are the figures of the magnetic order that is given, and can change much with that order.", "The remaining notes are on the crystal's structure and ground state.", "r²SCAN+U can choose the wrong magnetic order, or give one to a crystal that really has none."], "caution": "The crystal's structure or ground state is in some doubt; see the notes after the results.", "structure": {"cell": {"a": 7.167, "c": 18.069}, "sites": [["Rb", "6c", 0, 0, 0.3883], ["Ni", "9d", 0.5, 0, 0.5], ["Rh", "3a", 0, 0, 0], ["F", "18h", 0.1335, 0.8665, 0.9433], ["F", "18h", 0.1319, 0.8681, 0.1886]], "relaxed_in": "r²SCAN+U (U = 2.4 eV on Ni)", "starting_structure": "a calculated one from the Alexandria database"}, "values": {"plasma_frequency_eV": 0.74, "rms_fermi_velocity_1e5_m_per_s": 0.75, "resistivity_times_mean_free_path_1e-16_ohm_m2": 81.5, "lowest_plasma_frequency_eV": 0.58, "highest_plasma_frequency_eV": 0.8, "resistivity_times_mean_free_path_along_best_axis_1e-16_ohm_m2": 80.9, "resistivity_times_mean_free_path_along_worst_axis_1e-16_ohm_m2": 82.7, "spin_polarisation_of_current_percent": 100}, "ground_state": {"method": "r²SCAN+U", "program": "dft", "energy_above_hull_meV_per_atom": 51, "magnetic_order": "ferromagnetic"}, "notes_on_the_results": {"notes": ["The plasma frequency is 0.80 eV in the ab plane and 0.58 along c, with a root mean square of 0.74.", "The resistivity times λ is 80.9 × 10⁻¹⁶ Ω m² in the ab plane and 82.7 along c, with a harmonic mean of 81.5.", "The mean plasma frequency is 0.74 eV for the majority spin and 0.00 eV for the minority spin, which add in squares. In these sums the two spins have 0.54 and 0.00 states per eV and atom. With one relaxation time, the current's spin polarisation is 100%, in favour of the majority spin.", "The remaining notes are on the crystal's structure and ground state.", "The ground state's Fermi level lies about 0.4 eV below a gap of about 2.1 eV, with 1 hole between them for every 18 atoms.", "The crystal comes out as a metal with its U, which suits insulators: a U favours moments, and an order of charges or orbitals that would open a gap can be missed."]}, "run_times": {"this_property": ["r²SCAN+U single point with band energies, 5 runs (18 atoms, 392 k-points, spin-polarised): from 37 s (bands at 85 k-points) to 1.9 min (bands at 231 k-points) on 16 vCPUs, summing to 5.7 min.", "BoltzTraP2, band interpolation and Boltzmann transport, 3 runs (18 atoms): from 4 s (6 bands, 44 irreducible k-points) to 5 s (7 bands, 231 irreducible k-points) on 4 vCPUs (Intel Xeon), summing to 14 s.", "Together these used 92 vCPU-minutes."]}}